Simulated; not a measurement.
{"formula": "Au2VBr6", "space_group": "C2/c", "property": "plasma frequency and Fermi velocity", "method": {"name": "r²SCAN+U+rVV10 (U = 1 eV on V)", "program": "The DFT code and BoltzTraP2 26.3.1", "known_error": "In our tests on 28 metals, its plasma frequencies missed the measured ones by 13% in the median and were mostly too high, most of all in the magnets Fe and FeSn, at 1.7 and 2.6 times the measured."}, "notes": ["BoltzTraP2 interpolated the bands from 6710 irreducible k-points. The sums over the Fermi surface are at 300 K, without spin–orbit coupling. The plasma frequency is Drude's, unscreened. All electrons are taken to have one mean free path λ, which isn't calculated. Correlations that make electrons heavier are left out.", "These figures depend on the U, and this method can leave a real Mott insulator metallic.", "These are the figures of the magnetic order that is given, and can change much with that order.", "The remaining notes are on the crystal's structure and ground state.", "r²SCAN+U+rVV10 can choose the wrong magnetic order, or give one to a crystal that really has none."], "caution": "Some of these results are doubtful; see the notes after them.", "values": {"plasma_frequency_eV": 0.67, "rms_fermi_velocity_1e5_m_per_s": 1.26, "resistivity_times_mean_free_path_1e-16_ohm_m2": 162, "lowest_plasma_frequency_eV": 0.15, "highest_plasma_frequency_eV": 1.13, "resistivity_times_mean_free_path_along_best_axis_1e-16_ohm_m2": 61.7, "resistivity_times_mean_free_path_along_worst_axis_1e-16_ohm_m2": null, "spin_polarisation_of_current_percent": 44}, "structure": {"cell": {"a": 12.63, "b": 13.094, "c": 6.163, "beta": 92.75}, "sites": [["Au", "8f", 0.1178, 0.0022, 0.3145], ["V", "4e", 0, 0.4158, 0.25], ["Br", "8f", 0.1096, 0.4324, 0.6], ["Br", "8f", 0.1225, 0.3011, 0.1072], ["Br", "8f", 0.1223, 0.1444, 0.5707]], "relaxed_in": "r²SCAN+U+rVV10 (U = 1 eV on V)", "starting_structure": "a calculated one from the Alexandria database"}, "ground_state": {"method": "r²SCAN+U+rVV10", "program": "dft", "energy_above_hull_meV_per_atom": 93, "magnetic_order": "ferromagnetic", "kind_of_order_is_decided_in_this_method": false}, "notes_on_the_results": {"notes": ["The plasma frequency is 1.13 eV along c, 0.25 along b and 0.15 normal to the bc plane, with a root mean square of 0.67.", "The resistivity times λ is 61.7 × 10⁻¹⁶ Ω m² along c, 583 along b and 1800 along a, with a harmonic mean of 162. A product of over 999 isn't given as a value, since it is only rough, and the k-mesh's noise can make it far too low.", "The mean plasma frequency is 0.57 eV for the majority spin and 0.36 eV for the minority spin, which add in squares. In these sums the two spins have 0.23 and 0.08 states per eV and atom, with root-mean-square velocities of 1.24 and 1.33 × 10⁵ m/s. With one relaxation time, the current's spin polarisation is 44%, in favour of the majority spin.", "A plasma frequency under 0.2 eV may be mostly the k-mesh's noise.", "Its free electrons move almost only along one direction. Such a metal often opens a gap by a Peierls distortion, which needs a larger cell or less symmetry than the relaxation allows.", "The remaining notes are on the crystal's structure and ground state.", "The magnetic order is undecided, since the lowest states are too close to rank with confidence.", "The crystal comes out as a metal with its U, which suits insulators: a U favours moments, and an order of charges or orbitals that would open a gap can be missed."]}, "run_times": {"this_property": ["r²SCAN+U+rVV10 single point with band energies, 37 runs (18 atoms, 192 k-points, spin-polarised): from 56 s (bands at 310 k-points) to 4.0 min (bands at 332 k-points) on 16 vCPUs, summing to 87 min.", "BoltzTraP2, band interpolation and Boltzmann transport, 5 runs (18 atoms, 11 bands): from 3 s (48 irreducible k-points) to 26 s (2,322 irreducible k-points) on 4 vCPUs (AMD EPYC), summing to 42 s.", "BoltzTraP2, band interpolation and Boltzmann transport (18 atoms, 11 bands, 6,710 irreducible k-points): 2.3 min on 32 vCPUs (Intel Xeon).", "Together these used 25 vCPU-hours."]}}